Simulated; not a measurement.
{"film": "amorphous In–Zn oxide (In:Zn = 1:1)", "defect": "one N in place of an O", "method": "Plane-wave PAW DFT in our DFT code, at the one k-point (¼, ¼, ¼) and at the film's own fixed lattice. r²SCAN found the structures, with the middle of a smooth cutoff at 330 eV in the searches and then at 540 eV. HSE06, DD-PBE0 and HISS are single points at those structures, at 510 eV. DD-PBE0 has 1/ε∞ = 0.248 of exact exchange, by the film's calculated ε∞, and HISS is a double range-separated hybrid. An even number of electrons was relaxed without spin, and then tested for a lower magnetic state in r²SCAN, but not in the hybrids. \"HSE06, relaxed\" is no single point, but has each structure converged again in HSE06. At each charge DFT relaxed starting structures about the site. Where a first round of those gave a form of the wanted sort, with an even number of electrons, a learned potential proposed more. The lowest form of that sort was taken, which needn't be the lowest in the cell. Where hops were searched, it then settled, step by step, into any lower minimum that it reaches with its charge kept, either over less than 0.2 eV or, if that minimum is no hop away, by a way no higher than its lowest hop. The film wasn't annealed about it. At −1 it's the ion N³⁻ at the chosen O's site, or within 2.5 Å of it. At 0 that N has one hole, and at +1 it's bonded to a neighbouring O, wherever the two then lie. A lone N with two holes, or one that is bonded to several O, wasn't searched. A single hole counts as trapped if two atoms have at least 0.45 of its spin in r²SCAN, by Hirshfeld's moments. r²SCAN tends to spread a hole, and to distort the film too little about it. It may find none where a hybrid would, and the hybrids' single points may bind one too weakly. That, or a missed form, would make the correlation energy U too low. A formation energy has the Fermi level at the same method's conduction edge, counts N from ½N₂ and O from ½O₂ at rest, and has Kumagai and Oba's correction for a charge's images. A level (q/q′) is the Fermi level at which those charges' lowest forms tie. Unless they say otherwise, levels are counted from the same method's conduction edge in the perfect cell, with its atoms at rest, so a positive one is in the band. The valence edge is that cell's highest filled level, and a level under it means that the holes would rather be in the band. Two charges' forms may lie at different places, and what is calculated from both then includes the energy of that move. A site that has no such form, as one that traps nothing, has no value. Two sites that lead to one form count once. Each quantity is over the sites that have it in all the methods shown, if there are at least four, and a method that lacks over a fifth of its sites isn't shown. Any groups are by the metals about the defect's anion, or for a level or a filling about the O that was taken out.", "film's_making": "The film is modelled by 7 cubic, periodic and stoichiometric cells of 162 atoms, with no surface and no hydrogen of their own. A learned potential cooled each from a melt, at 10 K/ps from 1,900 to 700 K, at no pressure. 5 more of this film's cells were dropped for beginning to crystallise. r²SCAN relaxed the cells to zero pressure, though a cube keeps a shear stress of about 1 GPa, and aged them: it put a vacancy (neutral, and +2) or a proton at each O, or a hydride beside each metal atom, relaxed, undid that and relaxed again, and kept any form that was over 0.04 eV lower with no O–O or metal–metal bond. A wider search can still find lower ones. A sputtered or ALD film isn't made so, and its structure may differ.", "known_errors": {"levels": "At 30 sites of ten such defects in three compositions, r²SCAN's search was repeated with up to twice the starts and other random shakes. Of their 55 forms, 51 kept their energy within 0.05 eV. The other four differed by 0.3 to 0.5 eV (20 to 35% of r²SCAN's mean gap), two each way, so a search can miss a lower form. In cells four times as large, relaxed again in r²SCAN at the lower cutoff and with no new search, 55 formation energies moved by 0.13 eV, and 39 levels by 0.12 (root mean squares; both about 9% of that gap). Those of charged added O, of two holes and of two trapped electrons moved by up to 0.5. At the same structures, 16 r²SCAN levels differed in VASP by 0.04 eV, and 47 formation energies by 0.08 (root mean squares; 3 and 6% of that gap). From each method's conduction edge, 27 two-electron levels of added O, and of N, F or Cl in an O's place, lay on average 0.60 eV higher in r²SCAN than in the RPA with G₀W₀'s edge, and 0.42 higher in HSE06 (20 and 14% of G₀W₀'s gap). DD-PBE0's and HISS's differed from the RPA's by 2 and 4% of it (root mean squares)."}, "lab_check": {"levels": "No energy or level of this defect in an amorphous film was compared with a measurement, so those and their trends with composition are unchecked. In crystals, the enthalpies of making Zn₃N₂, GaN and InN from their metals' oxides and N₂, with O₂ given off, were compared with measured ones, at 298 K and with r²SCAN's harmonic modes. HSE06's were 8% too low (0.39 eV for each N; a root mean square), which misses our bar of 0.2 eV, DD-PBE0's 8%, r²SCAN's 6% and HISS's 3%. HSE06's changes between metals were off by 22% of the measured changes, within our bar of 50%. In crystalline ZnO, the (0/−1) level's depth under the conduction edge was compared with a measured optical threshold. HSE06's was 45% too shallow (0.95 eV), which misses our bar of 0.3 eV, r²SCAN's 72%, DD-PBE0's 30% and HISS's 27%, though a threshold can overstate a level's depth. There HSE06 puts most of the neutral form's hole on N, as is observed. The level's change between oxides is unchecked. HSE06's gap of amorphous InGaZnO₄ is 21% under measured ones, and DD-PBE0's and HISS's are 8 to 9% over."}, "density_g/cm³": 6.32, "sites": "14 in 7 cells, each an O that was chosen at random, apart from its cell's others", "mean_gap_eV": {"r²SCAN": 0.9, "HSE06": 1.97, "DD-PBE0": 2.64, "HISS": 2.86, "HSE06, relaxed": 2.04}, "sites_with_a_form_from_r²SCAN's_search,_by_charge": {"+1": 14, "0": 14, "−1": 14}, "sites_with_both_even_charges,_by_the_stablest_at_the_conduction_edge": {"r²SCAN": {"−1": 10, "0": 4}, "HSE06": {"−1": 14}, "DD-PBE0": {"−1": 14}, "HISS": {"−1": 14}, "HSE06, relaxed": {"−1": 9}}, "the level (+1/−1) from the conduction edge, in eV": {"sites": 14, "mean": {"r²SCAN": -0.33, "HSE06": -0.48, "DD-PBE0": -0.78, "HISS": -0.9}, "standard_deviation": {"r²SCAN": 0.2, "HSE06": 0.24, "DD-PBE0": 0.24, "HISS": 0.31}, "least": {"r²SCAN": -0.66, "HSE06": -0.94, "DD-PBE0": -1.24, "HISS": -1.52}, "most": {"r²SCAN": -0.03, "HSE06": -0.1, "DD-PBE0": -0.4, "HISS": -0.44}}, "the level (+1/0) from the conduction edge, in eV": {"sites": 14, "mean": {"r²SCAN": -0.47, "HSE06": -0.47, "DD-PBE0": -0.77, "HISS": -1.02}, "standard_deviation": {"r²SCAN": 0.35, "HSE06": 0.43, "DD-PBE0": 0.43, "HISS": 0.59}, "least": {"r²SCAN": -1.15, "HSE06": -1.42, "DD-PBE0": -1.72, "HISS": -2.39}, "most": {"r²SCAN": 0.09, "HSE06": 0.18, "DD-PBE0": -0.12, "HISS": -0.2}}, "the level (0/−1) from the conduction edge, in eV": {"sites": 14, "mean": {"r²SCAN": -0.19, "HSE06": -0.49, "DD-PBE0": -0.78, "HISS": -0.77}, "standard_deviation": {"r²SCAN": 0.24, "HSE06": 0.27, "DD-PBE0": 0.27, "HISS": 0.32}, "least": {"r²SCAN": -0.61, "HSE06": -0.95, "DD-PBE0": -1.25, "HISS": -1.3}, "most": {"r²SCAN": 0.13, "HSE06": -0.13, "DD-PBE0": -0.42, "HISS": -0.33}}, "the level (+1/−1) over the valence edge, in eV": {"sites": 14, "mean": {"r²SCAN": 0.56, "HSE06": 1.49, "DD-PBE0": 1.86, "HISS": 1.96}, "standard_deviation": {"r²SCAN": 0.25, "HSE06": 0.29, "DD-PBE0": 0.29, "HISS": 0.35}, "least": {"r²SCAN": 0.22, "HSE06": 1.0, "DD-PBE0": 1.38, "HISS": 1.31}, "most": {"r²SCAN": 0.94, "HSE06": 1.86, "DD-PBE0": 2.23, "HISS": 2.43}}, "the level (+1/0) over the valence edge, in eV": {"sites": 14, "mean": {"r²SCAN": 0.42, "HSE06": 1.5, "DD-PBE0": 1.86, "HISS": 1.84}, "standard_deviation": {"r²SCAN": 0.39, "HSE06": 0.46, "DD-PBE0": 0.46, "HISS": 0.62}, "least": {"r²SCAN": -0.28, "HSE06": 0.52, "DD-PBE0": 0.89, "HISS": 0.44}, "most": {"r²SCAN": 1.04, "HSE06": 2.15, "DD-PBE0": 2.51, "HISS": 2.65}}, "the level (0/−1) over the valence edge, in eV": {"sites": 14, "mean": {"r²SCAN": 0.71, "HSE06": 1.48, "DD-PBE0": 1.85, "HISS": 2.09}, "standard_deviation": {"r²SCAN": 0.27, "HSE06": 0.31, "DD-PBE0": 0.31, "HISS": 0.36}, "least": {"r²SCAN": 0.28, "HSE06": 1.02, "DD-PBE0": 1.4, "HISS": 1.53}, "most": {"r²SCAN": 1.12, "HSE06": 1.96, "DD-PBE0": 2.34, "HISS": 2.65}}, "the correlation energy U, which is the second electron's level less the first's, in eV": {"sites": 14, "mean": {"r²SCAN": 0.28, "HSE06": -0.02, "DD-PBE0": -0.01, "HISS": 0.25}, "standard_deviation": {"r²SCAN": 0.45, "HSE06": 0.53, "DD-PBE0": 0.53, "HISS": 0.72}, "least": {"r²SCAN": -0.7, "HSE06": -0.99, "DD-PBE0": -0.99, "HISS": -0.84}, "most": {"r²SCAN": 1.01, "HSE06": 1.09, "DD-PBE0": 1.1, "HISS": 1.91}}, "the formation energy at charge +1, in eV": {"sites": 13, "mean": {"r²SCAN": 5.04, "HSE06": 5.15, "DD-PBE0": 5.45, "HISS": 5.81, "HSE06, relaxed": 5.17}, "standard_deviation": {"r²SCAN": 0.36, "HSE06": 0.42, "DD-PBE0": 0.42, "HISS": 0.56, "HSE06, relaxed": 0.41}, "least": {"r²SCAN": 4.5, "HSE06": 4.52, "DD-PBE0": 4.83, "HISS": 5.01, "HSE06, relaxed": 4.53}, "most": {"r²SCAN": 5.6, "HSE06": 5.89, "DD-PBE0": 6.2, "HISS": 6.91, "HSE06, relaxed": 5.89}}, "the formation energy at charge 0, in eV": {"sites": 12, "mean": {"r²SCAN": 4.6, "HSE06": 4.71, "DD-PBE0": 4.71, "HISS": 4.81, "HSE06, relaxed": 4.69}, "standard_deviation": {"r²SCAN": 0.27, "HSE06": 0.26, "DD-PBE0": 0.26, "HISS": 0.29, "HSE06, relaxed": 0.26}, "least": {"r²SCAN": 4.21, "HSE06": 4.32, "DD-PBE0": 4.33, "HISS": 4.4, "HSE06, relaxed": 4.32}, "most": {"r²SCAN": 5.17, "HSE06": 5.19, "DD-PBE0": 5.2, "HISS": 5.25, "HSE06, relaxed": 5.17}}, "the formation energy at charge −1, in eV": {"sites": 14, "mean": {"r²SCAN": 4.43, "HSE06": 4.23, "DD-PBE0": 3.95, "HISS": 4.06}, "standard_deviation": {"r²SCAN": 0.17, "HSE06": 0.17, "DD-PBE0": 0.17, "HISS": 0.19}, "least": {"r²SCAN": 4.25, "HSE06": 4.01, "DD-PBE0": 3.73, "HISS": 3.8}, "most": {"r²SCAN": 4.75, "HSE06": 4.52, "DD-PBE0": 4.24, "HISS": 4.37}, "HSE06's_mean_by_the_metals": {"In3Zn": "4.22 at 5 sites", "InZn3": "4.22 at 5 sites"}}, "the energy of filling the same site's vacancy from ½N₂, from charge 0 to −1, with electrons at the conduction edge, in eV": {"sites": 11, "mean": {"r²SCAN": 1.05, "HSE06": 1.06, "DD-PBE0": 0.76, "HISS": 0.42}, "standard_deviation": {"r²SCAN": 0.34, "HSE06": 0.36, "DD-PBE0": 0.36, "HISS": 0.42}, "least": {"r²SCAN": 0.41, "HSE06": 0.39, "DD-PBE0": 0.1, "HISS": -0.28}, "most": {"r²SCAN": 1.6, "HSE06": 1.62, "DD-PBE0": 1.33, "HISS": 1.06}, "note": "Those that have it needn't be typical."}, "the energy of filling the same site's vacancy from ½N₂, from charge +2 to −1, with electrons at the conduction edge, in eV": {"sites": 13, "mean": {"r²SCAN": 1.74, "HSE06": 1.4, "DD-PBE0": 0.51, "HISS": 0.13}, "standard_deviation": {"r²SCAN": 0.53, "HSE06": 0.57, "DD-PBE0": 0.57, "HISS": 0.64}, "least": {"r²SCAN": 0.64, "HSE06": 0.22, "DD-PBE0": -0.67, "HISS": -1.21}, "most": {"r²SCAN": 2.5, "HSE06": 2.12, "DD-PBE0": 1.23, "HISS": 0.92}}}